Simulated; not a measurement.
{"material": "amorphous Si₈₆Y₁₄ oxynitride with 56% N", "family": "silicate glasses and oxynitrides", "design": {"base": "Si", "second": "Y", "second_percent": 14, "third": null, "third_percent": 0, "fourth": null, "fourth_percent": 0, "nitrogen": 56}, "nominal_atomic_percent": {"N": 33.67, "O": 26.45, "Si": 34.29, "Y": 5.58}, "method": "One cell of this glass, which learned potentials quenched from the melt and DFT then relaxed. One cell's values scatter about the glass's. Springs kept the hot anions from pairing. So fast a quench leaves more disorder than a real glass has, and the composition may really crystallise or unmix. VASP then calculated the cells in r²SCAN+rVV10 at one k-point, without spin. A cell counts as relaxed if no force is over 0.15 eV/Å. A learned potential proposes how the ions follow a strain or a field, and directions in which it slides are pinned. That can leave one cell's modulus a fifth too high. The moduli are Voigt's averages, an upper bound. Neighbours are counted within 1.32 times the cation's usual distance to its three nearest anions, and their means are over the cations. The mean bond length averages each kind of bond's median. The formation energy is from the elements' crystals and molecules, whose runs had their own cutoff and k-meshes, with no correction. The electrons' responses are plain r²SCAN's. The spectrum is of independent electrons on a finer mesh, with the empty bands raised by HSE06's shift. Tauc's line is fitted where α is 30,000 to 200,000 per cm, and no gap is given where it ends well below the cells' lowest transitions. The index is at 633 nm, from ε∞ in a finite field, with that spectrum's dispersion.", "check_against_measurements": {"summary": "Against measurements on dense films and bulk glasses of oxides and oxynitrides, this method's mean error, and its root-mean-square error in a change, were: density 1% low and 5% (45 cases); Young's modulus 18% low and 21% (29 cases); index 1% high and 3% (34 cases); dielectric constant κ 3% low and 37% (76 cases); Tauc gap 13% low and 23% (31 cases, and 1 with no value). Over amorphous materials of all sorts, they were 1% high and 2% for 50 bond lengths, and 1% high and 13% for 53 coordination numbers. No formation energy or thermal conductivity was compared.", "properties": {"density": {"bar": "met", "least_change_taken_as_resolved": "12%"}, "Young's modulus": {"bar": "missed, with an error in a change of 21% (23% among films), against a bar of 11% and 64% for predicting no change", "least_change_taken_as_resolved": "26%"}, "refractive index": {"bar": "missed, with an error in a change of 4.1% among films, against a bar of 3.5% and 19% for predicting no change", "least_change_taken_as_resolved": "7%"}, "dielectric constant κ": {"bar": "missed, with an error in a change of 37% (45% among films), against a bar of 15% and 90% for predicting no change", "least_change_taken_as_resolved": "57%"}, "Tauc gap": {"bar": "missed, with an error in a change of 23%, against a bar of 9% and 39% for predicting no change", "least_change_taken_as_resolved": "26%"}, "mean bond length": {"bar": "missed, with an error in a change of 2.7% among films, against a bar of 2% and 22% for predicting no change", "least_change_taken_as_resolved": "4%"}, "mean coordination number": {"bar": "missed, with an error in a change of 13% (15% among films), against a bar of 10% and 69% for predicting no change", "least_change_taken_as_resolved": "17%"}}}, "atoms_in_the_cell": {"N": 33, "O": 26, "Si": 34, "Y": 5}, "density_g_per_cm3": 3.1, "youngs_modulus_gpa": 173.916, "mean_coordination": 4.308, "mean_bond_length_angstrom": 1.826, "formation_energy_ev_per_atom": -1.956, "static_dielectric_constant": 7.649, "refractive_index": 1.842, "tauc_gap_ev": 5.237, "bulk_modulus_gpa": 123.412, "shear_modulus_gpa": 68.735, "electronic_dielectric_constant": 3.313, "hse06_gap_between_levels_at_gamma_ev": 4.601, "failures": [], "structure_from_the_learned_potential": {"cubic_cell_side_angstrom": 10.692, "positions_angstrom": {"N": [[0.881, 8.557, 7.818], [6.771, 8.275, 0.99], [5.285, 6.696, 9.567], [5.218, 5.447, 2.895], [9.996, 5.188, 1.124], [0.086, 6.134, 3.542], [2.888, 10.279, 9.006], [4.217, 8.227, 1.782], [9.351, 0.812, 10.263], [7.4, 5.686, 10.462], [4.691, 0.659, 4.926], [9.398, 0.38, 4.462], [5.025, 9.932, 10.245], [7.039, 1.24, 3.454], [9.061, 0.821, 7.307], [7.036, 5.347, 7.772], [9.515, 7.997, 1.622], [3.405, 5.839, 0.866], [2.644, 10.579, 1.168], [7.114, 7.472, 5.986], [10.625, 10.584, 1.808], [6.842, 2.288, 6.109], [5.03, 0.94, 7.789], [9.591, 2.109, 2.218], [7.136, 1.947, 8.892], [2.841, 10.024, 3.57], [8.026, 6.552, 2.96], [5.16, 3.821, 9.402], [2.99, 6.722, 3.786], [1.243, 1.667, 3.417], [7.62, 3.753, 3.194], [6.791, 4.949, 5.08], [1.417, 8.19, 2.146]], "O": [[2.948, 9.413, 6.201], [4.99, 8.73, 4.859], [3.54, 4.382, 4.944], [4.708, 6.279, 6.264], [5.298, 2.929, 3.902], [0.755, 10.682, 6.099], [4.185, 1.701, 10.199], [2.948, 3.874, 2.452], [0.516, 9.113, 10.328], [9.711, 5.941, 6.694], [7.761, 9.173, 3.454], [0.861, 8.227, 4.967], [8.892, 3.41, 10.257], [6.901, 10.292, 5.701], [2.089, 6.157, 6.276], [7.784, 8.241, 9.237], [8.944, 3.511, 7.334], [9.376, 9.16, 6.381], [7.183, 2.056, 0.905], [0.991, 2.39, 0.572], [2.733, 5.25, 9.183], [5.496, 10.455, 2.227], [3.918, 1.639, 2.53], [2.609, 7.676, 9.604], [9.654, 5.462, 9.05], [5.348, 9.069, 7.471]], "Si": [[7.899, 2.322, 2.349], [8.975, 4.987, 10.514], [7.778, 10.613, 4.205], [9.69, 6.355, 2.253], [6.333, 6.009, 6.32], [3.814, 9.862, 4.904], [6.105, 8.743, 6.044], [1.341, 9.172, 6.282], [5.73, 0.993, 6.223], [8.063, 2.138, 7.413], [9.821, 0.018, 6.083], [1.771, 9.0, 9.186], [8.144, 1.98, 10.245], [6.784, 3.287, 4.696], [1.354, 7.268, 3.639], [3.563, 0.185, 10.492], [8.748, 5.084, 7.673], [4.177, 4.11, 3.477], [5.424, 2.201, 9.04], [6.85, 7.343, 10.192], [4.003, 6.564, 2.271], [2.52, 0.818, 2.73], [2.835, 9.13, 2.124], [4.623, 10.07, 8.517], [3.609, 6.436, 10.005], [7.913, 8.114, 2.201], [10.442, 0.9, 3.196], [0.163, 8.993, 1.298], [3.369, 5.95, 5.361], [6.151, 5.181, 9.275], [10.42, 1.322, 0.773], [5.269, 1.077, 3.277], [5.413, 9.275, 1.113], [6.896, 5.335, 3.368]], "Y": [[3.167, 3.721, 0.101], [9.235, 7.35, 5.176], [0.667, 3.785, 2.493], [1.04, 6.216, 8.04], [9.302, 9.661, 8.757]]}}, "structure_relaxed_by_dft": {"cubic_cell_side_angstrom": 10.686, "positions_angstrom": {"N": [[0.872, 8.553, 7.81], [6.772, 8.277, 0.986], [5.279, 6.69, 9.569], [5.213, 5.433, 2.882], [10.001, 5.179, 1.121], [0.079, 6.131, 3.546], [2.891, 10.26, 9.006], [4.218, 8.224, 1.783], [9.353, 0.812, 10.254], [7.399, 5.684, 10.452], [4.688, 0.661, 4.934], [9.397, 0.387, 4.461], [5.027, 9.935, 10.243], [7.039, 1.238, 3.454], [9.061, 0.829, 7.308], [7.028, 5.342, 7.765], [9.515, 7.995, 1.617], [3.38, 5.839, 0.857], [2.648, 10.579, 1.181], [7.109, 7.466, 5.975], [10.635, 10.58, 1.808], [6.841, 2.29, 6.11], [5.025, 0.945, 7.793], [9.59, 2.102, 2.214], [7.127, 1.951, 8.888], [2.837, 10.028, 3.577], [8.022, 6.55, 2.944], [5.152, 3.82, 9.415], [2.991, 6.716, 3.788], [1.245, 1.68, 3.428], [7.619, 3.75, 3.19], [6.8, 4.954, 5.073], [1.419, 8.181, 2.151]], "O": [[2.949, 9.39, 6.206], [4.988, 8.73, 4.849], [3.538, 4.371, 4.936], [4.702, 6.265, 6.259], [5.302, 2.922, 3.906], [0.763, 10.677, 6.092], [4.171, 1.7, 10.196], [2.941, 3.878, 2.439], [0.529, 9.12, 10.326], [9.697, 5.935, 6.67], [7.771, 9.163, 3.457], [0.855, 8.227, 4.958], [8.884, 3.407, 10.247], [6.898, 10.283, 5.69], [2.073, 6.15, 6.271], [7.781, 8.235, 9.222], [8.944, 3.512, 7.329], [9.37, 9.164, 6.375], [7.186, 2.043, 0.905], [1.004, 2.397, 0.569], [2.733, 5.232, 9.163], [5.499, 10.455, 2.229], [3.924, 1.646, 2.537], [2.581, 7.648, 9.581], [9.65, 5.462, 9.041], [5.346, 9.068, 7.465]], "Si": [[7.898, 2.318, 2.348], [8.972, 4.983, 10.51], [7.782, 10.606, 4.203], [9.692, 6.353, 2.244], [6.331, 6.007, 6.315], [3.808, 9.86, 4.909], [6.103, 8.739, 6.037], [1.336, 9.163, 6.276], [5.723, 1.003, 6.227], [8.059, 2.141, 7.413], [9.82, 0.032, 6.082], [1.768, 8.992, 9.173], [8.141, 1.976, 10.235], [6.79, 3.291, 4.698], [1.355, 7.256, 3.64], [3.555, 0.183, 10.494], [8.739, 5.086, 7.663], [4.176, 4.097, 3.468], [5.413, 2.204, 9.041], [6.845, 7.339, 10.187], [3.993, 6.555, 2.259], [2.52, 0.83, 2.741], [2.834, 9.124, 2.136], [4.621, 10.068, 8.513], [3.606, 6.425, 9.993], [7.913, 8.114, 2.194], [10.446, 0.901, 3.196], [0.173, 8.991, 1.301], [3.359, 5.941, 5.358], [6.145, 5.176, 9.271], [10.422, 1.323, 0.766], [5.271, 1.073, 3.288], [5.414, 9.275, 1.116], [6.894, 5.33, 3.359]], "Y": [[3.113, 3.706, 0.086], [9.231, 7.352, 5.166], [0.67, 3.791, 2.524], [1.046, 6.202, 8.054], [9.305, 9.652, 8.751]]}}, "run_times": ["melt and quench on the learned potential PET-MAD-S 1.6 (with VASP's single points, to correct its pressure), 6 runs (98 to 103 atoms): 5,271 to 6,111 s each on 4 vCPUs (AMD EPYC).", "r²SCAN+rVV10 relaxation in VASP, 6 runs (98 to 103 atoms): 155 to 387 s each on 16 vCPUs (AMD EPYC, Intel Xeon).", "r²SCAN response to a field in VASP, 4 runs (98 to 103 atoms): 615 to 1,580 s each on 16 vCPUs (AMD EPYC, Intel Xeon).", "r²SCAN+rVV10 force constants in VASP, 4 runs (98 to 103 atoms): 318 to 571 s each on 16 vCPUs (AMD EPYC, Intel Xeon).", "r²SCAN+rVV10 elastic constants in VASP, 6 runs (98 to 103 atoms): 435 to 890 s each on 16 vCPUs (AMD EPYC, Intel Xeon).", "HSE06 levels in VASP, 4 runs (98 to 103 atoms): 90 to 156 s each on 16 vCPUs (AMD EPYC, Intel Xeon).", "r²SCAN optical spectrum in VASP, 4 runs (98 to 103 atoms): 354 to 822 s each on 16 vCPUs (AMD EPYC, Intel Xeon)."]}